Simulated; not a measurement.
{"material": "amorphous SiO₂/largely crystalline HfO₂ with an oxide layer of 50% Ge and 50% Li, at 3.6×10¹⁴ cations/cm²", "family": "thinner and thicker dipole layers between amorphous silica and largely crystalline hafnia", "design": {"dopant": "Li", "codopant": "Ge", "share": 50, "cations": 4}, "added_cations_1e14_per_cm2": {"Ge": 1.81, "Li": 1.81}, "method": "Learned potentials made this structure. NEP89 quenched the two films, and PET-MAD relaxed them, and then, with every mass set to 25 u, melted the middle of the stack at 5000 K, held it at 3200 K for 4.5 ps, cooled it to 1400 K in 9 ps and then to 100 K, and relaxed it. r²SCAN at 500 eV (PAW, Γ point, dipole correction) then relaxed it for up to 12 steps, towards 0.12 eV/Å. Atoms tagged 0 stayed where the potentials put them, and those tagged 2 moved as one body. The undoped stacks' and crystalline oxides' values were calculated beforehand in the DFT code, with the same PAW files. A threshold shift is the vacuum step of a blank, which is the same stack with a layer of HfO₂, less this stack's. The blank's layer has as many cations as this one. What HSE06 adds to the blank is taken from a blank with eight. No cell was tested for whether bonds still join the silica to the hafnia.", "check_against_measurements": "At this dose the method failed its check. With La, Al and Y, mean shifts from the blank were 0.165 V off, where predicting no shift gives 0.166, though the three came out in the measured order. From the stack with no layer, which wasn't the check's zero, they were 0.05 V off. The measured values were interpolated or scaled from other doses, and the other elements and quantities are unchecked at this one. No measured shift was compared for Ge. No measured shift was compared for Li.", "limits": "There is no silicon channel, gate metal or fixed charge, and the layer was put at the interface by hand. The potentials have no explicit long-range electrostatics. PET-MAD's energies favour large dipoles more than r²SCAN's do, so it probably exaggerates differences between layers. The slab's free faces can set its gap. The melt's height is fixed by an assumed volume for each oxide, which the added thickness mostly repeats.", "note": "This is one small glass. Its step scatters from glass to glass by 0.6 to 1.2 V, depending on the layer, so only the mean of many is a prediction. A state's shares are as the DFT code divides it among the atoms, and another division would give other shares.", "zero_of_the_shifts": "The blank only adds HfO₂ to HfO₂, which should shift nothing, yet its vacuum step lies 0.21 ± 0.05 V from that of the stack with no layer, for an unknown cause. So the zero of these shifts is unsure by about that much, and those from the blank were mostly more negative than the measured ones.", "threshold_shift_of_all_cells_V": {"mean": -0.476, "standard_error": 0.076, "cells": 126, "mean_from_the_stack_with_no_layer": -0.257}, "r2SCAN": {"vacuum_step_hafnia_less_silica_eV": -1.923, "slab_gap_eV": 3.605, "highest_filled_state_shares": {"Si": 0.0, "O": 0.94, "Hf": 0.01, "Li": 0.02, "Ge": 0.04}, "lowest_empty_state_shares": {"Si": 0.0, "O": 0.4, "Hf": 0.6, "Li": 0.0, "Ge": 0.0}, "threshold_shift_V": 0.585, "largest_force_left_eV_per_angstrom": 0.083, "dopants": {"Ge": {"effective_coordination_number": 3.92, "oxygen_bond_angstrom": 1.751, "share_of_its_oxygens_on_Si": 0.5, "share_of_its_oxygens_on_Hf": 0.38}, "Li": {"effective_coordination_number": 3.01, "oxygen_bond_angstrom": 1.964, "share_of_its_oxygens_on_Si": 0.0, "share_of_its_oxygens_on_Hf": 0.83}}, "Si_O_Si_bridges": 43, "oxygens_on_one_Si": 10, "O_O_bonds": 0}, "structure_from_the_learned_potentials": {"cell_angstrom": [10.5, 10.5, 28.0], "elements": "Si O O O O Si Si O O O Si O Si O O Si Si O Si Si O O O O O O O Si O O Si O O O O O O O Si O Si Si O O Si O Si O O O O Si O O O O Si O O O Si O O Si O O Si O O Si Si Si O O O O Hf O O Hf Hf O O O O O Hf O O O O O Hf O O O Hf O O O O O O Hf O O Hf Hf Hf O O O O O Hf O O Hf Hf Hf O O Hf O O Hf O O O O Hf Hf O O Hf O Hf O Hf Hf O Hf Hf O O O Li O O Ge O Ge Li", "tags": "111110100100100011010101010011010011110010011010100100100001111001011011112111211211121112121122212211112122121221111112222221212122112222122222111111111", "positions_angstrom": [[9.277, 5.763, 15.044], [7.066, 9.162, 12.198], [4.495, 8.627, 12.611], [9.705, 9.735, 11.825], [10.27, 4.502, 14.969], [1.683, 9.349, 6.144], [9.191, 6.81, 9.808], [3.358, 4.165, 8.74], [4.925, 0.256, 5.902], [8.366, 8.023, 10.375], [9.61, 0.079, 6.329], [5.833, 0.377, 8.369], [4.956, 2.712, 11.038], [0.012, 7.313, 9.021], [5.95, 8.423, 5.572], [5.747, 9.278, 8.638], [7.819, 1.635, 10.123], [5.349, 4.269, 10.688], [7.364, 8.308, 6.416], [10.123, 2.224, 12.281], [2.105, 6.207, 7.988], [1.203, 5.994, 12.694], [8.967, 1.576, 6.15], [0.846, 1.229, 11.888], [4.511, 8.769, 7.693], [5.414, 9.001, 10.167], [7.072, 8.589, 8.0], [4.584, 9.181, 6.099], [8.854, 2.119, 11.28], [1.5, 9.177, 12.594], [1.116, 0.447, 8.449], [4.586, 2.581, 12.599], [8.209, 4.13, 6.841], [3.106, 8.949, 5.421], [2.796, 7.046, 14.138], [3.83, 5.515, 12.322], [7.936, 0.026, 10.067], [7.135, 8.283, 15.473], [8.014, 2.541, 7.073], [8.266, 6.064, 8.741], [8.3, 9.406, 11.157], [0.682, 6.831, 7.616], [0.907, 7.991, 6.538], [4.027, 8.996, 15.209], [5.754, 8.394, 11.616], [1.533, 2.036, 8.434], [4.219, 7.941, 14.045], [8.243, 2.182, 8.644], [1.493, 5.074, 10.299], [2.145, 10.183, 7.456], [6.48, 2.259, 6.665], [0.775, 10.148, 11.524], [10.131, 0.107, 7.886], [10.202, 5.732, 6.96], [9.914, 1.93, 13.855], [7.892, 6.78, 6.247], [8.597, 5.654, 7.191], [3.987, 2.076, 7.474], [8.492, 9.428, 6.009], [9.605, 5.873, 11.056], [2.634, 5.571, 13.354], [3.865, 6.376, 9.944], [6.332, 1.966, 10.639], [5.31, 1.259, 7.106], [0.48, 10.253, 5.45], [3.727, 2.119, 10.116], [3.064, 2.584, 8.672], [1.18, 10.199, 9.927], [5.986, 6.789, 11.423], [2.675, 5.5, 9.307], [4.829, 5.726, 11.084], [0.453, 5.151, 11.519], [2.107, 10.398, 17.022], [7.734, 5.538, 14.606], [2.003, 9.338, 20.765], [8.962, 0.375, 16.843], [7.258, 9.624, 16.947], [5.538, 0.358, 16.837], [9.002, 9.338, 20.764], [4.001, 9.489, 17.125], [1.994, 6.601, 18.322], [3.754, 9.012, 22.578], [5.267, 6.74, 14.206], [2.075, 5.161, 16.961], [9.588, 3.238, 18.013], [1.999, 1.365, 20.564], [0.334, 4.248, 16.887], [0.287, 9.873, 15.139], [3.554, 7.806, 18.05], [5.503, 4.086, 20.764], [2.615, 4.192, 14.134], [9.004, 4.09, 20.767], [0.939, 8.156, 14.332], [3.776, 0.14, 18.922], [3.752, 1.319, 22.518], [0.252, 6.571, 22.528], [3.754, 10.451, 21.047], [7.033, 2.706, 18.189], [7.253, 6.57, 22.523], [2.004, 4.09, 20.762], [0.225, 0.385, 18.848], [8.781, 8.459, 17.64], [1.212, 7.833, 16.353], [5.439, 1.625, 18.43], [0.255, 3.76, 22.577], [7.192, 0.182, 18.918], [5.502, 7.865, 22.154], [0.252, 10.453, 21.048], [5.378, 6.641, 18.468], [7.251, 3.76, 22.579], [0.253, 5.402, 18.863], [0.252, 9.013, 22.577], [9.0, 1.366, 20.567], [3.696, 2.622, 18.252], [0.878, 1.279, 15.001], [3.78, 5.482, 18.966], [2.614, 1.468, 14.235], [8.768, 1.57, 18.467], [9.179, 6.739, 18.54], [9.002, 7.866, 22.154], [9.004, 6.617, 20.57], [3.754, 6.57, 22.526], [5.502, 2.614, 22.153], [5.5, 1.365, 20.567], [0.252, 1.32, 22.52], [2.136, 1.392, 18.398], [7.251, 9.011, 22.578], [0.439, 7.964, 18.752], [5.5, 6.613, 20.57], [9.808, 7.106, 14.336], [9.003, 2.614, 22.153], [2.002, 7.867, 22.157], [9.226, 5.821, 16.72], [7.309, 5.8, 18.924], [0.253, 5.205, 21.055], [5.504, 9.336, 20.762], [3.754, 5.203, 21.052], [7.253, 1.318, 22.524], [0.155, 9.374, 17.289], [7.253, 5.202, 21.052], [2.001, 6.617, 20.573], [2.003, 2.614, 22.15], [7.254, 10.452, 21.05], [3.752, 3.76, 22.578], [4.691, 3.048, 15.569], [0.18, 3.712, 12.095], [7.329, 4.413, 17.478], [5.86, 8.493, 17.876], [1.189, 2.351, 16.708], [3.796, 2.786, 14.17], [5.905, 5.806, 16.712], [6.574, 6.639, 15.318], [3.73, 4.036, 16.872]]}, "structure_after_r2SCAN": {"cell_angstrom": [10.5, 10.5, 28.0], "elements": "Si O O O O Si Si O O O Si O Si O O Si Si O Si Si O O O O O O O Si O O Si O O O O O O O Si O Si Si O O Si O Si O O O O Si O O O O Si O O O Si O O Si O O Si O O Si Si Si O O O O Hf O O Hf Hf O O O O O Hf O O O O O Hf O O O Hf O O O O O O Hf O O Hf Hf Hf O O O O O Hf O O Hf Hf Hf O O Hf O O Hf O O O O Hf Hf O O Hf O Hf O Hf Hf O Hf Hf O O O Li O O Ge O Ge Li", "tags": "111110100100100011010101010011010011110010011010100100100001111001011011112111211211121112121122212211112122121221111112222221212122112222122222111111111", "positions_angstrom": [[9.641, 6.188, 15.204], [7.193, 9.165, 12.232], [4.624, 8.825, 12.615], [9.836, 9.688, 11.859], [10.397, 4.748, 15.257], [1.683, 9.349, 6.144], [9.18, 6.86, 9.801], [3.358, 4.165, 8.74], [4.925, 0.256, 5.902], [8.396, 8.143, 10.283], [9.61, 0.079, 6.329], [5.833, 0.377, 8.369], [4.888, 2.772, 11.074], [0.012, 7.313, 9.021], [5.95, 8.423, 5.572], [5.747, 9.278, 8.638], [7.79, 1.779, 10.163], [5.291, 4.331, 10.742], [7.364, 8.308, 6.416], [10.018, 2.494, 12.265], [2.105, 6.207, 7.988], [1.395, 6.249, 12.54], [8.967, 1.576, 6.15], [0.648, 1.455, 11.768], [4.511, 8.769, 7.693], [5.48, 9.077, 10.185], [7.072, 8.589, 8.0], [4.584, 9.181, 6.099], [8.77, 2.506, 11.238], [1.67, 9.617, 12.71], [1.116, 0.447, 8.449], [4.394, 2.697, 12.614], [8.209, 4.13, 6.841], [3.106, 8.949, 5.421], [2.975, 7.41, 14.17], [4.044, 5.757, 12.5], [8.046, 0.191, 10.234], [7.516, 8.957, 15.523], [8.014, 2.541, 7.073], [8.266, 6.064, 8.741], [8.41, 9.46, 11.183], [0.682, 6.831, 7.616], [0.907, 7.991, 6.538], [4.189, 9.429, 15.237], [5.856, 8.472, 11.62], [1.533, 2.036, 8.434], [4.409, 8.302, 14.119], [8.243, 2.182, 8.644], [1.469, 5.043, 10.266], [2.145, 10.183, 7.456], [6.48, 2.259, 6.665], [0.81, 10.36, 11.551], [10.131, 0.107, 7.886], [10.202, 5.732, 6.96], [9.659, 2.16, 13.809], [7.892, 6.78, 6.247], [8.597, 5.654, 7.191], [3.987, 2.076, 7.474], [8.492, 9.428, 6.009], [9.638, 6.007, 11.096], [2.739, 5.936, 13.378], [3.812, 6.397, 10.015], [6.278, 2.03, 10.681], [5.31, 1.259, 7.106], [0.48, 10.253, 5.45], [3.704, 2.137, 10.126], [3.064, 2.584, 8.672], [1.221, 10.282, 9.958], [6.049, 6.87, 11.374], [2.675, 5.5, 9.307], [4.854, 5.818, 11.122], [0.522, 5.314, 11.536], [2.556, 11.003, 17.194], [8.109, 6.188, 14.702], [2.455, 10.099, 20.869], [9.441, 1.24, 16.847], [7.706, 10.323, 16.98], [5.992, 1.019, 16.884], [9.453, 10.099, 20.868], [4.434, 10.163, 17.133], [2.452, 7.296, 18.395], [4.205, 9.773, 22.682], [5.565, 7.228, 14.377], [2.478, 5.783, 17.087], [10.09, 3.959, 18.418], [2.451, 2.126, 20.668], [0.743, 4.861, 17.13], [0.536, 10.432, 15.351], [4.017, 8.532, 18.156], [5.954, 4.847, 20.868], [2.664, 4.638, 14.288], [9.455, 4.851, 20.871], [1.309, 8.771, 14.534], [4.272, 0.825, 18.995], [4.204, 2.08, 22.622], [0.703, 7.332, 22.632], [4.206, 11.212, 21.151], [7.472, 3.388, 18.212], [7.704, 7.331, 22.627], [2.455, 4.851, 20.866], [0.659, 1.08, 18.971], [9.236, 9.192, 17.703], [1.684, 8.457, 16.564], [5.874, 2.284, 18.51], [0.707, 4.521, 22.681], [7.654, 0.876, 18.987], [5.954, 8.626, 22.258], [0.703, 11.214, 21.152], [5.81, 7.373, 18.575], [7.703, 4.521, 22.683], [0.702, 6.154, 18.973], [0.703, 9.774, 22.681], [9.452, 2.127, 20.671], [4.153, 3.303, 18.329], [0.509, 1.949, 15.216], [4.217, 6.231, 19.075], [2.155, 2.018, 14.24], [9.203, 2.287, 18.584], [9.617, 7.461, 18.638], [9.453, 8.627, 22.258], [9.455, 7.378, 20.674], [4.206, 7.331, 22.63], [5.954, 3.375, 22.257], [5.952, 2.126, 20.671], [0.704, 2.081, 22.624], [2.58, 2.072, 18.465], [7.702, 9.772, 22.682], [0.865, 8.667, 18.922], [5.952, 7.374, 20.674], [10.433, 7.409, 14.516], [9.454, 3.376, 22.257], [2.453, 8.628, 22.261], [9.629, 6.426, 16.859], [7.757, 6.538, 19.044], [0.704, 5.966, 21.158], [5.955, 10.097, 20.866], [4.205, 5.964, 21.156], [7.705, 2.08, 22.628], [0.659, 10.039, 17.477], [7.705, 5.963, 21.156], [2.453, 7.378, 20.677], [2.454, 3.376, 22.254], [7.705, 11.214, 21.154], [4.204, 4.522, 22.681], [4.547, 3.1, 15.548], [0.2, 3.953, 12.281], [7.717, 5.167, 17.631], [6.32, 9.197, 17.902], [1.487, 2.958, 16.884], [3.592, 3.05, 14.167], [6.369, 6.502, 16.844], [6.955, 7.308, 15.398], [3.959, 4.463, 16.716]]}, "run_times": ["melt and quench of 2 cells with the learned potential PET-MAD, 64 runs (153 atoms): 1,897 to 5,195 s each on 4 vCPUs (AMD EPYC, Intel Xeon).", "r²SCAN relaxation, 127 runs (153 atoms): 91 to 842 s each on 16 vCPUs (AMD EPYC, Intel Xeon).", "HSE06 single point, 4 runs (153 atoms): 380 to 517 s each on 16 vCPUs (AMD EPYC)."]}